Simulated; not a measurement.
{"film": "amorphous Si₃N₄", "gas": "H₂", "method": "Plane-wave PAW DFT in VASP 6.6.1, at Γ, in fixed periodic cells with one neutral molecule or atom of the gas. The learned potential PET-MAD-S 1.6, with D3, proposed the sites and paths, and chose the optimiser's steps. Any structure here was then relaxed on r²SCAN+rVV10's own forces, with a cutoff of 400 eV and VASP's standard PAW datasets for most non-metals. Those settings also gave the vibrations, and leave multiple bonds such as N₂'s about 1% too long. Energies are single points at those structures, with more accurate datasets and a cutoff of 600 eV, in r²SCAN+rVV10, rev-vdW-DF2, PBE0-D3(BJ) and r²SCAN. The last lacks long-range dispersion, and any of them may prefer another site or path than the first's. Spin is assumed to be absent. Energies have no zero-point or thermal term, unless they say so.", "cells": "The film is modelled by 6 periodic cells, with no surface, which were chosen from 32 for a low energy, a wide gap and few dangling bonds. First learned NEP potentials quenched them from the melt at a median of about 20 K/ps and a chosen density, with springs against gas molecules, and the learned PET-MAD-S 1.6 annealed those. r²SCAN, in an earlier build of our DFT code, then aged each by keeping whichever of over 100 local disturbances lowered it, and r²SCAN+rVV10 relaxed it to zero stress. This case tried 5 of them, with their atoms relaxed again in VASP.", "check_against_measurements": "This case has no verdict of its own. r²SCAN+rVV10's medians, with zero-point energy, were compared with measurements by marks that were set beforehand. For He, Ne, H₂, O₂, Ar and N₂ in plain, melt-quenched amorphous SiO₂ they're 0.07 eV from silica glass's heats of solution on average, and five bind too strongly. That passes the mark of 0.1 eV, but is 64% of their mean size, so it shows little more than that they're small. SiO₂ of ordinary density that was built by bond switching does the same.", "known_errors": "These are in r²SCAN+rVV10, with percentages of the values' mean size. A case's cells scatter by 0.12 eV (33%) on average, as a standard deviation, so a median of five is itself rough. In cells of 22 films, nearly all of light elements, eight k-points, relaxing at the final settings, or single points in a second code (our DFT code) each moved the value by at most 0.006 eV (under 2%) on average, as did eight copies of the cell with one molecule, in the learned potential. A harder search from another seed found a site more than 0.05 eV lower in 1 of 30 cells, by 0.38 eV (57% of that one).", "film_alone": {"atoms_in_a_cell": {"N": 64, "Si": 48}, "density_g_per_cm3": 3.08, "median_gap_at_Γ_eV": {"r²SCAN+rVV10": 3.24, "rev-vdW-DF2": 2.81, "PBE0-D3(BJ)": 4.89, "r²SCAN": 3.26}}, "definitions": "A cell's energy of solution is that of moving one molecule or atom from the vacuum to the lowest site found in that cell, and is negative where it binds. The gas has to stay whole, with no new covalent bond, though it may bind to a metal's ion, and H₂O, NH₃, HF and H₂ to any cation. The potential relaxed it from dozens of starts in each cell, and r²SCAN+rVV10 from the lowest few of those. A real film also has rare sites that cells so small lack, which could hold the first of a gas more tightly. The gas's vibrations are harmonic, with the film held. One whose force constant is negative or under 0.05 eV/Å² is listed as soft, and is raised to that wherever it's used. The film's strain energy is that of its atoms as they stand, with the gas taken away, minus the relaxed film's. Two of the film's atoms count as bonded up to 0.33 Å beyond their covalent radii's sum, but not a metal to a metal, Si or Ge, nor two cations that only share an edge. A bond is listed as broken or made only if their distance also changes by more than 0.5 Å.", "cells_with_a_value": 5, "doubts": ["Some of these results are doubtful; see the notes after them."], "free_gas_in_r²SCAN+rVV10": {"bonds_Å": [0.742], "wavenumbers_per_cm": [4400]}, "median_energy_of_solution_eV": {"r²SCAN+rVV10": 0.05, "rev-vdW-DF2": 0.08, "PBE0-D3(BJ)": -0.04, "r²SCAN": 0.18}, "methods_with_dispersion_agree": {"on_the_sign": false, "spread_eV": 0.12}, "r²SCAN+rVV10's_median_with_the_gas's_zero-point_energy_eV": 0.19, "by_cell": {"cell 1": {"energy_above_the_free_gas_eV": {"r²SCAN+rVV10": -0.01, "rev-vdW-DF2": 0.02, "PBE0-D3(BJ)": -0.09, "r²SCAN": 0.12}, "r²SCAN+rVV10": {"zero-point_energy_above_the_free_gas's_eV": 0.12, "gas's_wavenumbers_per_cm": [180, 240, 520, 540, 590, 4280], "gas's_bonds_Å": [0.75], "nearest_contacts_Å": "H···Si 2.44, H···N 2.45, H···N 2.57, H···N 2.66, H···N 2.67, H···N 2.76", "gas's_Bader_charge": -0.01, "from_its_centre_to_the_untouched_film's_nearest_atom_Å": 2.47, "film's_largest_move_Å": "N 0.03", "film's_strain_energy_eV": 0.02, "film's_bonds_changed": "none", "gas's_atoms_from_its_centre_Å": "H -0.15 -0.16 0.30; H 0.15 0.16 -0.30", "film's_atoms_within_4_Å_of_that_centre": "Si -1.90 1.47 -0.45; N -0.76 2.11 -1.47; N 1.15 2.19 1.11; N 0.43 -2.48 1.22; N -1.00 -2.27 -1.36; N -2.72 -0.08 -0.78; N 1.46 -0.26 2.42; Si -2.38 -1.80 -0.40; Si 1.91 -1.74 1.66; N -2.25 -1.64 1.31; N -1.80 2.33 1.04; N 2.23 1.68 -1.42; N 2.82 -1.39 0.19; Si -0.36 2.47 1.97; Si 0.14 -3.18 -0.33; Si 2.18 1.28 2.20; N 0.25 0.65 -3.39; Si -1.01 -2.49 2.21; N -0.73 1.28 3.18; Si 1.90 2.94 -0.26; Si 0.22 -0.12 3.56; Si 1.84 1.22 -3.05; Si -1.07 1.75 -3.16; N -0.76 -1.51 3.57"}}, "cell 2": {"energy_above_the_free_gas_eV": {"r²SCAN+rVV10": 0.34, "rev-vdW-DF2": 0.38, "PBE0-D3(BJ)": 0.21, "r²SCAN": 0.47}, "r²SCAN+rVV10": {"zero-point_energy_above_the_free_gas's_eV": 0.17, "gas's_wavenumbers_per_cm": [430, 460, 550, 610, 730, 4360], "gas's_bonds_Å": [0.744], "nearest_contacts_Å": "H···N 2.24, H···N 2.27, H···N 2.54, H···N 2.56, H···Si 2.58, H···Si 2.61", "gas's_Bader_charge": -0.03, "from_its_centre_to_the_untouched_film's_nearest_atom_Å": 2.39, "film's_largest_move_Å": "N 0.07", "film's_strain_energy_eV": 0.03, "film's_bonds_changed": "none", "gas's_atoms_from_its_centre_Å": "H -0.23 0.28 -0.08; H 0.23 -0.28 0.08", "film's_atoms_within_4_Å_of_that_centre": "N -2.01 0.73 1.21; N 1.52 -1.84 -0.94; Si 2.23 1.35 0.20; N 2.25 0.52 -1.24; N -1.42 -1.18 -1.97; Si 0.19 -1.77 -2.07; N 2.09 0.40 1.71; Si -1.81 -0.84 1.89; N -0.26 -0.83 2.62; N -0.08 1.59 -2.37; N 1.11 2.66 -0.02; Si 0.76 0.56 2.81; N -1.95 -2.12 0.72; Si 1.32 0.70 -2.63; N 0.10 2.08 2.42; Si 2.97 -0.99 -1.12; Si -2.58 -1.91 -0.90; Si 0.29 3.06 -1.50; Si -3.36 0.79 0.13; Si -1.64 2.11 2.26; N 0.87 -0.83 -3.37; Si 3.07 -1.00 1.86; Si 1.01 3.31 1.59; Si 0.42 -2.35 3.01; N 2.10 -2.29 2.38; N -3.84 -0.79 -0.55; N -1.29 3.60 -1.07; N 0.08 -3.48 -1.91; Si 1.53 -3.52 -1.03"}}, "cell 3": {"energy_above_the_free_gas_eV": {"r²SCAN+rVV10": 0.05, "rev-vdW-DF2": 0.08, "PBE0-D3(BJ)": -0.04, "r²SCAN": 0.18}, "r²SCAN+rVV10": {"zero-point_energy_above_the_free_gas's_eV": 0.14, "gas's_wavenumbers_per_cm": [270, 420, 510, 610, 650, 4200], "gas's_bonds_Å": [0.753], "nearest_contacts_Å": "H···N 2.20, H···N 2.58, H···N 2.68, H···N 2.69, H···Si 2.73, H···Si 2.75", "gas's_Bader_charge": -0.02, "from_its_centre_to_the_untouched_film's_nearest_atom_Å": 2.55, "film's_largest_move_Å": "N 0.04", "film's_strain_energy_eV": 0.02, "film's_bonds_changed": "none", "gas's_atoms_from_its_centre_Å": "H 0.25 -0.27 0.08; H -0.25 0.27 -0.08", "film's_atoms_within_4_Å_of_that_centre": "N 1.17 -2.01 1.05; N -1.11 -0.77 2.34; N -0.98 -0.95 -2.36; Si 1.88 1.86 0.69; N 0.52 2.73 0.00; N 1.58 0.88 -2.12; Si 0.22 0.21 -2.77; Si -0.18 0.72 2.79; N 1.47 1.12 2.24; N 2.89 0.64 0.00; Si -0.13 -2.17 2.03; N -2.60 -1.84 -0.33; N -1.19 1.98 2.25; Si -0.94 2.97 0.87; N -2.25 2.57 -0.26; Si 3.08 0.20 -1.64; N -3.41 0.36 0.95; N -1.12 1.44 -3.23; Si -2.87 -0.54 2.32; Si -3.66 -0.64 -0.48; N 1.16 -2.76 -2.27; Si -2.24 -0.04 -3.04; Si -0.45 -2.59 -2.72; Si -2.04 -3.33 -0.40; Si -2.02 2.76 -1.97; N -0.96 -3.68 1.16"}}, "cell 4": {"energy_above_the_free_gas_eV": {"r²SCAN+rVV10": 0.01, "rev-vdW-DF2": 0.04, "PBE0-D3(BJ)": -0.06, "r²SCAN": 0.15}, "r²SCAN+rVV10": {"zero-point_energy_above_the_free_gas's_eV": 0.13, "gas's_wavenumbers_per_cm": [370, 390, 420, 490, 520, 4340], "gas's_bonds_Å": [0.747], "nearest_contacts_Å": "H···N 2.50, H···N 2.54, H···N 2.64, H···N 2.67, H···N 2.69, H···N 2.70", "gas's_Bader_charge": -0.02, "from_its_centre_to_the_untouched_film's_nearest_atom_Å": 2.68, "film's_largest_move_Å": "N 0.06", "film's_strain_energy_eV": 0.01, "film's_bonds_changed": "none", "gas's_atoms_from_its_centre_Å": "H 0.33 0.17 0.06; H -0.33 -0.17 -0.06", "film's_atoms_within_4_Å_of_that_centre": "N -2.40 0.96 0.89; N 1.46 1.87 -1.38; N 1.18 -0.44 2.48; N -0.01 -2.46 -1.39; N 2.36 -1.60 0.10; Si 1.60 -1.86 1.61; Si -1.44 2.39 0.99; N -1.91 -0.76 -2.15; Si 1.61 -2.11 -1.38; N -0.09 2.23 2.03; N -0.97 2.97 -0.52; Si 0.04 0.80 3.07; Si -0.05 2.52 -1.95; Si -0.73 -3.17 -0.02; N -2.25 -2.36 0.14; N 1.84 -0.92 -2.56; N 0.29 -3.02 1.40; Si 2.44 0.70 -2.22; Si -0.73 -1.81 -2.84; Si -2.20 0.77 -2.81; Si -3.10 -1.61 -1.21; N 3.08 1.90 0.83; Si 2.25 2.97 -0.26; Si -2.87 0.07 2.40; N -0.88 1.79 -3.21; Si -3.63 1.10 -0.39; N -1.49 -0.02 3.51"}}, "cell 5": {"energy_above_the_free_gas_eV": {"r²SCAN+rVV10": 0.17, "rev-vdW-DF2": 0.21, "PBE0-D3(BJ)": 0.06, "r²SCAN": 0.29}, "r²SCAN+rVV10": {"zero-point_energy_above_the_free_gas's_eV": 0.14, "gas's_wavenumbers_per_cm": [260, 400, 530, 560, 620, 4290], "gas's_bonds_Å": [0.748], "nearest_contacts_Å": "H···N 2.21, H···N 2.24, H···N 2.63, H···N 2.63, H···Si 2.71, H···N 2.75", "gas's_Bader_charge": -0.03, "from_its_centre_to_the_untouched_film's_nearest_atom_Å": 2.46, "film's_largest_move_Å": "N 0.05", "film's_strain_energy_eV": 0.03, "film's_bonds_changed": "none", "gas's_atoms_from_its_centre_Å": "H -0.06 -0.06 0.36; H 0.06 0.06 -0.36", "film's_atoms_within_4_Å_of_that_centre": "N 1.49 -0.27 -2.01; N -0.39 -0.68 2.49; N -2.18 1.43 -0.26; N 1.45 -2.00 1.32; Si -1.25 2.42 0.89; Si -2.83 -0.20 -0.45; N -0.92 -2.67 0.60; Si -1.66 -1.72 1.78; N 0.34 2.40 1.75; N 2.33 1.90 -0.40; Si 1.99 1.89 1.33; Si 2.88 0.39 -1.24; Si 1.54 -0.96 2.64; N -2.92 -0.70 1.24; N -2.42 -1.74 -1.43; N 2.48 0.46 2.26; Si 0.96 0.75 -3.28; Si 2.57 -2.38 0.12; Si 1.45 -1.94 -2.59; N 3.51 -0.98 -0.34; Si 0.38 -3.35 1.44; N -0.66 0.23 -3.63; Si -1.57 -3.25 -0.89; N 1.88 -3.09 -1.34"}}}, "notes_on_the_results": {"doubts": ["The gas broke up or bonded to the film in 105 of the learned potential's 1224 relaxations to a site. Those runs are left out. Many starts force it into tight places, so that share isn't a likelihood. Such a reaction could hold it more tightly, or carry it through in another form."]}, "run_times": ["r²SCAN+rVV10 relaxation and vibrations of the free gas, in VASP (2 atoms): 198 s on 16 vCPUs (AMD EPYC).", "single points in r²SCAN+rVV10, then rev-vdW-DF2, then r²SCAN, then PBE0-D3(BJ), in VASP, 16 runs (2 to 114 atoms): 162 to 1,591 s each on 16 vCPUs (AMD EPYC, Intel Xeon).", "r²SCAN+rVV10 relaxation of the film alone, in VASP, 7 runs (112 atoms): 123 to 278 s each on 16 vCPUs (AMD EPYC, Intel Xeon).", "the search for sites and paths with the learned potential PET-MAD-S 1.6, 5 runs (114 atoms): 2,857 to 6,661 s each on 16 vCPUs (AMD EPYC).", "r²SCAN+rVV10 relaxation of the gas at a site, in VASP, 12 runs (114 atoms): 112 to 230 s each on 16 vCPUs (AMD EPYC, Intel Xeon).", "r²SCAN+rVV10 search for the saddle at a top, in VASP, 16 runs (114 atoms): 283 to 1,822 s each on 16 vCPUs (AMD EPYC, Intel Xeon).", "r²SCAN+rVV10 relaxations from both sides of the highest top, in VASP, 5 runs (114 atoms): 737 to 1,591 s each on 16 vCPUs (AMD EPYC).", "single points in r²SCAN+rVV10, in VASP, 10 runs (112 atoms): 163 to 358 s each on 16 vCPUs (AMD EPYC).", "r²SCAN+rVV10 vibrations of the gas in the held film, in VASP, 10 runs (114 atoms): 354 to 1,139 s each on 16 vCPUs (AMD EPYC, Intel Xeon)."]}